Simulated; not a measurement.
{"formula": "C8H8N4S", "space_group": "P-1", "property": "band gap", "method": {"name": "HSE06, without phonons or spin–orbit coupling, but for the values that name the coupling", "program": "dft", "known_error": ""}, "notes": ["Coordinates of k are in the reciprocal axes of the conventional cell."], "values": {"band_gap_eV": 3.34, "gap_type": "indirect", "valence_top_at": "Γ", "conduction_bottom_at": "zone-boundary point k = (0, 0.5, 0.5)", "least_direct_gap_eV": 3.47, "least_direct_gap_at": "Γ", "band_gap_with_spin_orbit_eV": 3.34}, "structure": {"cell": {"a": 6.169, "b": 6.784, "c": 9.871, "alpha": 83.7, "beta": 84.53, "gamma": 76.97}, "sites": [["C", "2i", 0.0316, 0.2082, 0.0996], ["C", "2i", 0.0553, 0.6351, 0.2742], ["C", "2i", 0.0707, 0.2503, 0.952], ["C", "2i", 0.1022, 0.6747, 0.1345], ["C", "2i", 0.1336, 0.8228, 0.689], ["C", "2i", 0.1638, 0.3301, 0.6701], ["C", "2i", 0.2917, 0.2135, 0.8947], ["C", "2i", 0.3369, 0.2531, 0.7554], ["H", "2i", 0.1778, 0.0491, 0.3907], ["H", "2i", 0.1915, 0.5777, 0.3398], ["H", "2i", 0.2016, 0.3609, 0.5614], ["H", "2i", 0.272, 0.6492, 0.0905], ["H", "2i", 0.4278, 0.1555, 0.9597], ["H", "2i", 0.4448, 0.5577, 0.8359], ["H", "2i", 0.4803, 0.7912, 0.8278], ["H", "2i", 0.5083, 0.2226, 0.7127], ["N", "2i", 0.0895, 0.1208, 0.3092], ["N", "2i", 0.1704, 0.7646, 0.8246], ["N", "2i", 0.1927, 0.1368, 0.1817], ["N", "2i", 0.3814, 0.6956, 0.8722], ["S", "2i", 0.3327, 0.8203, 0.5619]], "relaxed_in": "r²SCAN+rVV10", "starting_structure": "a measured one from the Crystallography Open Database"}, "ground_state": {"method": "r²SCAN+rVV10", "program": "dft", "energy_above_hull_meV_per_atom": 235, "band_gap_eV": 2.62, "magnetic_order": "none"}, "notes_on_the_results": {"notes": ["Spin–orbit coupling doesn't change the gap in r²SCAN on this structure, and so is taken not to change HSE06's.", "The remaining notes are on the crystal's structure and ground state.", "Its volume ends 6% smaller than in the measured structure from which it began. The calculation leaves out thermal and zero-point expansion."]}, "run_times": {"this_property": ["HSE06 single point with band energies (42 atoms, 24 k-points, bands at 4 k-points): 25 s on 16 vCPUs (AMD EPYC).", "r²SCAN single point, 2 runs (42 atoms): 5 s (24 k-points) and 17 s (108 k-points) on 16 vCPUs (AMD EPYC).", "r²SCAN single point with band energies, 2 runs (42 atoms, 24 k-points): 10 s (bands at 29 k-points) and 18 s (bands at 114 k-points) on 16 vCPUs (AMD EPYC).", "r²SCAN+SOC single point with band energies (42 atoms, 24 k-points, with a search for the band edges over many further k-points): 18 s on 16 vCPUs (AMD EPYC).", "Together these used 25 vCPU-minutes.", "Of these, the runs added for a study of the band edges with spin–orbit coupling (methods run: r²SCAN, r²SCAN+SOC) used 18 vCPU-minutes.", "A calculation may also rest on runs that weren't added for it."]}}